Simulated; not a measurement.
{"formula": "TlSrSeBr", "space_group": "R3m", "property": "refractive index and optical absorption", "method": {"name": "r²SCAN+rVV10 by independent particles, moved to HSE06's gap, without excitons, local fields, phonons or spin–orbit coupling", "program": "dft", "known_error": "In our tests on 54 crystals with direct gaps over 1.2 eV, it missed the refractive index measured below the gap by 3% on average, while Abbe numbers were about a quarter too high, and absorption near the edge was often only half the measured."}, "notes": ["Local fields would lower the index and the absorption most for light polarised perpendicular to its layers. In our tests on four layered semiconductors, that index less the one within the layers was 0.2 to 0.6 too high, so a large birefringence may be half the real one, and a small one many times too small or of the wrong sign. If p, d or f levels of Tl form a band edge, spin–orbit coupling mixes them, which can shrink the spread between polarisations.", "The onsets share the error of HSE06's gap. In our tests on ten halides of Tl or Pb, HSE06 without spin–orbit coupling missed the measured gap by 0.3 eV on average, either way.", "In our tests on five halides of Tl or Pb, HSE06's gap with the coupling was 0.4 to 1.0 eV narrower than the measured one.", "Coordinates of k are in the reciprocal axes of the conventional cell.", "The remaining notes are on the crystal's structure and ground state.", "Without spin–orbit coupling, the gap in r²SCAN+rVV10 of a halide of Tl or Pb is typically about 10% too narrow.", "With spin–orbit coupling a gap in r²SCAN+rVV10 is usually too narrow, so it needn't be nearer the real one than the gap without."], "caution": "Some of these results are doubtful; see the notes after them.", "values": {"refractive_index_at_long_wavelengths": 2.22, "electronic_permittivity": 4.92, "refractive_index_at_589_nm": 2.35, "birefringence_at_long_wavelengths": 0.006, "birefringence_at_589_nm": 0.003, "abbe_number": 12, "onset_of_direct_absorption_at_1_per_μm_eV": 3.31, "onset_above_band_gap_eV": 0.23, "onset_of_direct_absorption_at_10_per_μm_eV": 3.88, "direct_absorption_at_589_nm_per_μm": 0, "efficiency_of_an_ideal_solar_cell_0.5_μm_thick_by_direct_absorption_percent": 2.3}, "structure": {"cell": {"a": 4.411, "c": 24.059}, "sites": [["Tl", "3a", 0, 0, 0], ["Sr", "3a", 0, 0, 0.1881], ["Se", "3a", 0, 0, 0.591], ["Br", "3a", 0, 0, 0.7811]], "relaxed_in": "r²SCAN+rVV10", "starting_structure": "a calculated one from the Alexandria database"}, "ground_state": {"method": "r²SCAN+rVV10", "program": "dft", "energy_above_hull_meV_per_atom": 33, "magnetic_order": "none"}, "notes_on_the_results": {"notes": ["Every transition is moved up by 0.31 eV, which makes the least direct gap 3.09 eV, as in HSE06. That is also its band gap.", "The transition across r²SCAN+rVV10's least direct gap, at the zone-boundary point k = (0, 0, 1.5), is allowed: its Kane energy 2|p|²/m is 2.00 eV, as a mean over polarisations (0.00 across c and 6.0 along c).", "Some polarisation reaches 1 per μm at 3.12 eV, and at 3.68 eV all of them do, a spread of 0.56 eV. By axis, it is first reached at 3.68 eV across c and 3.12 eV along c.", "Up to 10 eV, the mean ε₂, smoothed by 0.1 eV, has peaks of 10 at 4.9 eV, 10 at 5.9 eV and 3.7 at 8.2 eV.", "Sunlight (AM1.5G) offers 1.4 mA/cm² above the band gap of 3.09 eV, of which a film 500 nm thick on a mirror, with no reflection at its front, absorbs 0.9. With only the radiative loss of a perfect absorber with that gap, a film's efficiency would be 2.3%.", "Spin–orbit coupling, which is left out, narrows the least direct gap by 0.17 eV, and may move the onsets by as much."]}, "run_times": {"this_property": ["HSE06 single point with band energies (4 atoms, 75 k-points, bands at 3 k-points): 12 s on 16 vCPUs (Intel Xeon).", "r²SCAN+rVV10 single point with independent-particle optics (4 atoms, 196 k-points, 52 bands, k·p interpolation between the k-points): 19 s on 4 vCPUs (Intel Xeon).", "r²SCAN+rVV10 single point with independent-particle optics (4 atoms, 196 k-points, 1 k-point for the optics, 16 empty bands): 19 s on 4 vCPUs (Intel Xeon).", "Together these used 5.7 vCPU-minutes."]}}